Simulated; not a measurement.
{"formula": "Ni3PdN", "space_group": "Pm-3m", "property": "electric field gradients and quadrupole couplings", "method": {"name": "r²SCAN", "program": "our DFT code", "known_error": "These runs use our DFT code's usual PAW data, as the ground state did."}, "notes": ["The gradients are for atoms at rest. Vzz is the tensor's principal value of largest size. A coupling is the size of eQVzz/h, for the isotope's tabulated quadrupole moment Q (Stone, IAEA, INDC(NDS)-0833, 2021).", "The gradients are those of the magnetic state, whose order, uneven filling of the orbitals or slight distortion can give a site a gradient or an asymmetry that the structure's symmetry forbids. Where it makes a site's atoms differ, the largest is given. An NQR line leaves out the hyperfine field of that order, which would split it.", "The remaining notes are on the crystal's structure and ground state.", "r²SCAN can give a metal moments that are too large, or that the real one lacks, and can choose the wrong order."], "values": {"sites": {"Ni": {"Vzz_1e21_V_per_m2": 2.76, "asymmetry": 0.0, "Vzz_axis": "along ⟨100⟩ (towards a neighbouring N)", "isotope": "61Ni", "quadrupole_coupling_size_MHz": 10.8, "highest_NQR_line_MHz": 5.41}, "Pd": {"Vzz_1e21_V_per_m2": 0.0}, "N": {"Vzz_1e21_V_per_m2": 0.0}}}, "structure": {"cell": {"a": 3.765}, "sites": [["Ni", "3c", 0, 0.5, 0.5], ["Pd", "1a", 0, 0, 0], ["N", "1b", 0.5, 0.5, 0.5]], "relaxed_in": "r²SCAN", "starting_structure": "a calculated one from the Alexandria database"}, "ground_state": {"method": "r²SCAN", "program": "our DFT code", "energy_above_hull_meV_per_atom": 0, "magnetic_order": "ferromagnetic"}, "notes_on_the_results": {"notes": ["Among the atoms of Ni, Vzz lies along 3 different directions.", "By Löwdin's projections in our DFT code, Ni's d orbitals hold 8.72 electrons, and dxy + dx²−y² − (dxz + dyz)/2 − dz² is +0.38, with z along the axis of Vzz. These counts move charge from anions to cations, so they compare only between sites with like neighbours, and to about 0.03 electron. A positive imbalance makes Vzz more positive, but uneven p orbitals, which aren't counted, often outweigh it.", "The gradient at Ni is less sure than the known error says. In our repeats of gradients over 0.3 × 10²¹ V/m² that passed our other checks, our DFT code's and VASP's sizes differed by over a quarter at 17 of 48 sites of Ni, against 4% of the sites of most other elements.", "The remaining notes are on the crystal's structure and ground state.", "The crystal's relaxation began in space group Imma with 10 atoms in the primitive cell, and ended within 0.03 Å of the higher symmetry of space group Pm-3m."]}, "run_times": {"this_property": ["Our DFT code, r²SCAN single point with electric field gradients (10 atoms, 3,840 k-points, spin-polarised): 70 s on 16 vCPUs (Intel Xeon).", "Our DFT code, r²SCAN single point with electric field gradients on a coarser k-mesh as a check (10 atoms, 12×12×12 k-mesh, spin-polarised): 50 s on 16 vCPUs (Intel Xeon).", "Our DFT code, r²SCAN single point (10 atoms, 1,008 k-points, spin-polarised): 4.2 min on 16 vCPUs (AMD EPYC).", "Together these used 99 vCPU-minutes."]}}